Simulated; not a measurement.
{"formula": "BaSr2Bi2", "space_group": "P-3m1", "property": "dielectric response", "method": {"name": "r²SCAN perturbation theory for the field, and r²SCAN+rVV10 finite displacements for the vibrations, at 0 K", "program": "dft", "known_error": "In our tests against measurements, in r²SCAN, electronic permittivities of main-group and closed-shell compounds were typically 4% too high (65 crystals), and static ones under 20 were 4% off (85, mostly measured at room temperature)."}, "notes": ["In our tests on crystals that have gaps under 1.5 eV and no Pb or Bi, the electronic permittivity was up to 40% off.", "The indices and the reflectance, at normal incidence, hold well below the gap and above the vibrations, and the polarisability is by Clausius and Mossotti's relation. A single permittivity is a mean over directions, and the single index and the reflectance follow from the mean electronic permittivity. The principal indices are listed lowest first, and the birefringence is their spread.", "Tensors have x along a and y in the plane of a and b, and a Born tensor is that of the atom at its site's listed position, with a row for each direction of the field.", "The listed frequencies are harmonic, at Γ and transverse, with each degenerate set given once. Stability away from Γ wasn't calculated.", "The remaining notes are on the crystal's structure and ground state.", "Without spin–orbit coupling, the gap in r²SCAN+rVV10 of a compound of Pb, Bi or Po can be far wider than the real one, as it is in PbTe and Bi₂Te₃.", "With spin–orbit coupling a gap in r²SCAN+rVV10 is usually too narrow, so it needn't be nearer the real one than the gap without."], "caution": "Some of these results are doubtful; see the notes after them.", "values": {"static_permittivity": 13.9, "electronic_permittivity": 7.89, "ionic_permittivity": 6.03, "refractive_index": 2.81, "principal_refractive_indices": [2.773, 2.773, 2.881], "birefringence": 0.108, "reflectance_below_the_gap": 0.226, "electronic_polarisability_Å3_per_formula_unit": 36.4, "static_permittivity_tensor": [[13.1, 0, 0], [0, 13.1, 0], [0, 0, 15.5]], "electronic_permittivity_tensor": [[7.69, 0, 0], [0, 7.69, 0], [0, 0, 8.3]], "born_charges_e": [{"site": "Ba", "mean": 2.39, "tensor": [[2.69, 0, 0], [0, 2.69, 0], [0, 0, 1.79]]}, {"site": "Sr", "mean": 1.8, "tensor": [[1.66, 0, 0], [0, 1.66, 0], [0, 0, 2.08]]}, {"site": "Bi", "mean": -3.0, "tensor": [[-3.01, 0, 0], [0, -3.01, 0], [0, 0, -2.98]]}], "infrared_active_frequencies_cm-1": [69, 77, 102, 116], "permittivity_that_each_adds": [2.15, 2.14, 0.26, 1.47], "other_optical_frequencies_cm-1": [52, 69, 101, 124], "highest_polar_longitudinal_frequency_cm-1": 135}, "structure": {"cell": {"a": 5.523, "c": 8.289}, "sites": [["Ba", "1a", 0, 0, 0], ["Sr", "2d", "1/3", "2/3", 0.3486], ["Bi", "2d", "1/3", "2/3", 0.768]], "relaxed_in": "r²SCAN+rVV10", "starting_structure": "a calculated one from the Alexandria database"}, "ground_state": {"method": "r²SCAN+rVV10", "program": "dft", "energy_above_hull_meV_per_atom": 6, "magnetic_order": "none"}, "notes_on_the_results": {"notes": ["The least direct gap is only 1.33 eV in r²SCAN+rVV10, whose gaps are usually too narrow, and spin–orbit coupling is left out, so the electronic permittivity and the figures that follow from it may be far off.", "Of the 6.03 that the ions add to the mean permittivity, 2.15 comes from the vibration at 69 cm⁻¹ (kinetic energy 81% Ba and 14% Bi), 2.14 from that at 77 cm⁻¹ (43% Ba, 41% Bi and 16% Sr) and 1.47 from that at 116 cm⁻¹ (71% Sr and 29% Bi). The polar vibrations' mean frequency, weighted by what each adds and taken over inverse squares, is 80 cm⁻¹.", "The lowest optical vibration's kinetic energy is 81% Bi and 19% Sr, and the highest one's 81% Sr and 19% Bi.", "The structure's symmetry forbids piezoelectricity."]}, "run_times": {"this_property": ["r²SCAN+rVV10 finite-difference Γ-point phonons with their ground state (5 atoms, 144 k-points): 21 s on 16 vCPUs (AMD EPYC).", "r²SCAN DFPT permittivity and Born charges with their ground state (5 atoms, 144 k-points, 384-point k-mesh for the density and further k-points of its own for the field's response): 26 s on 16 vCPUs (AMD EPYC).", "Together these used 13 vCPU-minutes."]}}